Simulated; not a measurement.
{"formula": "Fe7O8", "space_group": "P-1", "property": "vacancy", "of": {"defect": "O vacancy", "charge": 0}, "method": {"name": "r²SCAN+U (U = 2.5 eV on Fe) supercell, relaxed in a fixed cell", "program": "dft", "known_error": ""}, "notes": ["Only the neutral defect was calculated, though in a crystal with a gap a charged one may cost less.", "An element's sites are numbered in the order in which the structure lists them.", "The remaining notes are on the crystal's structure and ground state.", "In our tests on oxides, the gap in r²SCAN with a U missed measured ones by 0.5 eV on average, and was about as often too wide as too narrow.", "r²SCAN+U can choose the wrong magnetic order, or give one to a crystal that really has none."], "caution": "Some of these results are doubtful; see the notes after them.", "values": {"formation_energy_with_its_atom_put_in_its_element_eV": null, "element_as": null, "change_of_net_moment_muB": null}, "structure": {"cell": {"a": 6.045, "b": 6.045, "c": 10.505, "alpha": 74.01, "beta": 73.46, "gamma": 60.71}, "sites": [["Fe", "1a", 0, 0, 0], ["Fe", "1b", 0, 0, 0.5], ["Fe", "1c", 0, 0.5, 0], ["Fe", "1d", 0.5, 0, 0], ["Fe", "1e", 0.5, 0.5, 0], ["Fe", "1f", 0.5, 0, 0.5], ["Fe", "1g", 0, 0.5, 0.5], ["Fe", "1h", 0.5, 0.5, 0.5], ["Fe", "2i", 0.2408, 0.2589, 0.2512], ["Fe", "2i", 0.251, 0.7552, 0.7514], ["Fe", "2i", 0.254, 0.752, 0.2505], ["O", "2i", 0.1161, 0.1486, 0.1183], ["O", "2i", 0.1229, 0.6558, 0.6218], ["O", "2i", 0.1305, 0.1276, 0.6073], ["O", "2i", 0.1417, 0.6378, 0.1151], ["O", "2i", 0.3516, 0.8814, 0.3812], ["O", "2i", 0.3666, 0.3745, 0.893], ["O", "2i", 0.3819, 0.3577, 0.3821], ["O", "2i", 0.3988, 0.8351, 0.8742]], "relaxed_in": "r²SCAN+U (U = 2.5 eV on Fe)", "starting_structure": "a calculated one from the Materials Project"}, "ground_state": {"method": "r²SCAN+U", "program": "dft", "energy_above_hull_meV_per_atom": 69, "magnetic_order": "ferrimagnetic"}, "notes_on_the_results": {"notes": ["Those differ slightly, which adds to the error of any difference between the runs, and can by itself fail a check.", "Its energy isn't settled. It changes how the orbitals are filled over 5.0 Å away, so the supercell has left the crystal's state. In a supercell of 90 atoms that repeats every 10.4 Å, the calculation gave 3.80 eV for the vacancy on O2, against O₂'s fitted energy. The vacancy is set against the supercell relaxed without it, which lies 0.18 eV under the undistorted crystal. A lone vacancy's energy in this crystal may be very different, so nothing here counts as a value. A learned potential (PET-OMat) finds the crystal itself ready to distort, as DFT does, so DFT started from the undistorted crystal. Other minima weren't looked for, and one may be lower.", "The remaining notes are on the crystal's structure and ground state.", "The lowest calculated mixture of competing phases rests on the fitted energy of Fe, with which that metal's compounds are usually off by 0.1 eV for each of its atoms, and seldom by over 0.3. Alloys and other metal-rich compounds of Fe are left out in r²SCAN+U, and one of them might lower the mixture."]}, "run_times": {"this_property": ["The learned potential PET-OMat, relaxations of a supercell with a vacancy (89 atoms, 8 defect positions): 55 s on 16 vCPUs (Intel Xeon).", "r²SCAN+U relaxation in a fixed cell, 24 runs (89 atoms, 18 k-points, spin-polarised): from 11 min (7 steps) to 49 min (16 steps) on 16 vCPUs (AMD EPYC), summing to 8.9 h.", "r²SCAN+U single point, 4 runs (spin-polarised): from 28 s (30 atoms, 54 k-points) to 6.9 min (89 atoms, 48 k-points) on 16 vCPUs (AMD EPYC), summing to 14 min.", "r²SCAN+U relaxation in a fixed cell, with its SCF unconverged, 3 runs (18 k-points, spin-polarised): from 46 min to 54 min (both of those: 89 atoms) on 16 vCPUs (AMD EPYC), summing to 2.5 h.", "r²SCAN+U relaxation in a fixed cell, 3 runs (18 k-points, spin-polarised): from 3.2 h (89 atoms, 10 steps) to 8.2 h (89 atoms, 19 steps) on 32 vCPUs, summing to 15 h.", "r²SCAN+U single point, with its SCF unconverged (90 atoms, 48 k-points, spin-polarised): 1.8 h on 32 vCPUs (Intel Xeon).", "r²SCAN+U single point, out of memory (90 atoms, 48 k-points, spin-polarised): 21 s on 32 vCPUs (Intel Xeon).", "r²SCAN+U single point (90 atoms, 48 k-points, spin-polarised): 92 min on 32 vCPUs (AMD EPYC).", "Together these used 783 vCPU-hours.", "Its runs, timed or not, include those on the perfect crystal, but not any shared ones behind its element's energy."]}}